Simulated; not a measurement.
{"formula": "V2O3", "space_group": "C2/c", "property": "core-level shift in X-ray photoemission", "of": {"line": "O 1s", "reference": "IrO₂, in space group 136"}, "method": {"name": "r²SCAN without a U or spin–orbit coupling, with a core electron taken out of one atom in a supercell of 80 atoms, and the valence electrons relaxed (ΔSCF). Our own script subtracts the reference crystal's result", "program": "VASP 6.6.1", "known_error": "Our only tests on magnets were ten lines of Fe, Co, Ni, NiO, Co₃Sn₂S₂, CuBi₂O₄ and VN (to which r²SCAN gives moments), of which divalent Cu's lay 1.5 eV below the measured one, and the others from 0.7 below to 0.4 above, while in ionic oxides without moments most lines were about 1 eV too high."}, "notes": ["The spins were started in the crystal's antiferromagnetic order, but without its U. The reference, IrO₂, is calculated with no moments allowed, so any shift includes what the moments themselves do.", "Counted from the valence band's top, as the known error's measurements of such crystals are too, a shift tells as much of that top as of the atom's charge. Counted from the Fermi level, as most spectra are, the line would lie higher by up to that top's real distance from the conduction band. The top is r²SCAN's, whose error differs between kinds of state, so a small shift between two crystals with unlike tops may be the functional's.", "A positive shift is a higher binding energy than the reference's. The initial-state part is from the level's depth in the ground state, and the screening part is positive where the hole is screened less well than in the reference. Satellites, vibrations and surfaces are left out.", "The level's depth is from the crystal's own cell, and the screening part from two runs of the supercell with the same settings, with the hole and without. There the hole's atom is a species of its own, and the others may have softer PAW files.", "The reference was calculated at its measured structure.", "The remaining notes are on the crystal's structure and ground state.", "In our tests on oxides, the gap in r²SCAN with a U missed measured ones by 0.5 eV on average, and was about as often too wide as too narrow.", "r²SCAN+U can choose the wrong magnetic order, or give one to a crystal that really has none.", "With a U, an order of the d orbitals can distort a crystal far more than it really does."], "caution": "Some of these results are doubtful; see the notes after them.", "structure": {"cell": {"a": 8.631, "b": 5.074, "c": 5.545, "beta": 123.34}, "sites": [["V", "8f", 0.0955, 0.2469, 0.0482], ["O", "4e", 0, 0.0697, 0.25], ["O", "8f", 0.1527, 0.4001, 0.7579]], "relaxed_in": "r²SCAN+U (U = 1 eV on V)", "starting_structure": "a measured one from the Crystallography Open Database"}, "values": {"binding_energy_shift_eV": null, "counted_from": "the valence band's top", "reference_counted_from": "the Fermi level"}, "ground_state": {"method": "r²SCAN+U", "program": "our DFT code", "energy_above_hull_meV_per_atom": 0, "magnetic_order": "antiferromagnetic", "kind_of_order_is_decided_in_this_method": false}, "notes_on_the_results": {"notes": ["Without any hole, VASP's electrons ended with other moments or a much narrower gap, and so not in the crystal's own state. These numbers are that other state's, and aren't counted as this crystal's values.", "These are the figures that aren't counted. O1: 529.90 eV, which is 0.10 lower than in IrO₂: −0.68 from the level's depth in the ground state, and +0.59 from the screening of the hole. O2: 529.79 eV, which is 0.21 lower than in IrO₂: −0.79 from the level's depth in the ground state, and +0.57 from the screening of the hole. Their mean over the atoms is 529.83 eV, which is 0.17 lower than in IrO₂: −0.75 from the level's depth in the ground state, and +0.58 from the screening of the hole.", "The permittivity couldn't be calculated, so the supercell is left charged, with no correction for that. The energies may be too low by 0.1 to 0.3 eV.", "The remaining notes are on the crystal's structure and ground state.", "The crystal's relaxation began in space group R-3c with 10 atoms in the primitive cell, and didn't keep that symmetry.", "The magnetic order is undecided, since the states that were compared may fill their orbitals differently.", "Against the structure on which the magnetic orders were first compared, the lowest one's relaxation strains the crystal by up to 2.5% and shifts atoms by up to 0.07 Å."]}, "run_times": {"this_property": ["VASP, r²SCAN ground state with its core levels, 2 runs: 61 s (6 atoms, 1,408 k-points) and 8.9 min (20 atoms, 200 k-points, spin-polarised) on 16 vCPUs (AMD EPYC).", "VASP, r²SCAN ΔSCF core-level binding energy from a ground state and a core-hole run, 3 runs: from 15 min (48 atoms, 75 k-points) to 38 min (80 atoms, 2×2×2 k-mesh, spin-polarised) on 16 vCPUs, summing to 73 min.", "Together these used 22 vCPU-hours.", "Its runs, timed or not, include those on its reference."]}}